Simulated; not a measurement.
{"formula": "Ag2CuAsSe4", "space_group": "I-4", "property": "surface energy and work function", "of": {"face": "(1 0 1)", "terminations": ["Se, with Cu at 0.48 Å beneath it as cut", "Ag, with Se at 0.65 Å, Ag at 1.30 Å, Se at 2.16 Å and As at 2.61 Å beneath it as cut"]}, "method": {"name": "r²SCAN+rVV10 on a slab", "program": "dft", "known_error": "In our r²SCAN tests, work functions were 0.2 eV too low on average and up to 0.7 (37 faces of 16 crystals), and five elements' mean surface energies within 21% of measurement; compounds' are untested."}, "notes": ["The surface stress is rough: in our test on one face of a metal, it went from 0.8 to 1.9 N/m with the mesh and the thickness.", "The cut breaks 8.2 Ag–Se (2.61 to 2.66 Å) and 2.7 Cu–Se (2.37 Å) bonds per nm², for the two new faces together.", "The slab's two sides differ, so its energy and stress are their means, and any pair of numbers is in the order of the terminations.", "The slab is bare and stoichiometric. A learned potential (PET-OMat) chose its cut and starting positions, from which r²SCAN+rVV10 relaxed it, with its middle held. A reconstruction may have been missed, and no other thickness was tried.", "The remaining notes are on the crystal's structure and ground state.", "r²SCAN+rVV10 puts Cu's and Ag's filled d levels too high, so such a compound's gap is typically 0.6 to 1.1 eV too narrow, and can close."], "caution": "Some of these results are doubtful; see the notes after them.", "structure": {"cell": {"a": 5.946, "c": 10.825}, "sites": [["Ag", "2a", 0, 0, 0], ["Ag", "2c", 0, 0.5, 0.25], ["Cu", "2b", 0, 0, 0.5], ["As", "2d", 0, 0.5, 0.75], ["Se", "8g", 0.214, 0.2524, 0.622]], "relaxed_in": "r²SCAN+rVV10", "starting_structure": "a calculated one from the Alexandria database", "slab": {"atoms": 24, "thickness_A": 15.6, "surface_cell": {"a": 5.95, "b": 6.85, "gamma": 115.7}}}, "values": {"mean_surface_energy_J_per_m2": 0.45, "work_function_eV": [5.68, 4.31], "mean_tensile_surface_stress_averaged_over_directions_N_per_m": -0.3, "outer_atoms_move_out_from_slab_middle_A": [{"Se": -0.17}, {"Ag": -1.05}]}, "ground_state": {"method": "r²SCAN+rVV10", "program": "dft", "energy_above_hull_meV_per_atom": 35, "magnetic_order": "none"}, "notes_on_the_results": {"notes": ["Relaxing forms new Ag–Ag bonds of 2.86 Å.", "It moves Ag atoms by up to 1.1 Å, so the values are of a face that has rearranged, and may no longer end as it was cut.", "Another cut of this face, which the learned potential puts about as low or lower, wasn't calculated to the end or failed a check."]}, "run_times": {"this_property": ["The learned potential PET-OMat, first guess at the structure, which DFT may not use (8 atoms): 9 s on 4 vCPUs (AMD EPYC).", "The learned potential PET-OMat, screening and relaxations of candidate slabs, 3 runs (at most 112 atoms): from 88 s (1 face) to 5.2 min (14 faces) on 16 vCPUs, summing to 8.3 min.", "r²SCAN+rVV10 relaxation in a fixed cell, 6 runs (cell with vacuum): from 1.7 min (24 atoms, 36 k-points, 9 steps) to 6.5 min (48 atoms, 18 k-points, 15 steps) on 16 vCPUs, summing to 20 min.", "r²SCAN+rVV10 single point, 12 runs: from 22 s (8 atoms, 1,024 k-points) to 3.3 min (24 atoms, 80 k-points, cell with vacuum) on 16 vCPUs, summing to 18 min.", "r²SCAN+rVV10 single point with band energies, 2 runs (48 atoms, cell with vacuum): 2.7 min (50 k-points, bands at 22 k-points) and 3.0 min (32 k-points, bands at 17 k-points) on 16 vCPUs (AMD EPYC).", "Together these used 14 vCPU-hours.", "These runs were for 6 cuts of its faces together."]}}